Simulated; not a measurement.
{"formula": "Tl3Hg2Cl7", "space_group": "I4/mmm", "property": "relaxed structure and formation energy", "method": {"name": "r²SCAN+rVV10", "program": "our DFT code"}, "notes": ["A learned potential took the relaxation's first steps, and DFT finished it. No distortion of lower symmetry was looked for, except any that an order of spins or orbitals brings, so the crystal may be unstable against one.", "The values with spin–orbit coupling rest on a further run, with no atom moved. All the others leave it out. In our tests on six compounds, our DFT code and VASP differed by 0.01 eV per atom on average in the coupling's effect on the formation energy.", "The hull is built from a list of measured and predicted phases of these elements, in the same method. Most of those were relaxed by a learned potential and then loosely by DFT, which in a few left the potential's cell as it was.", "Without spin–orbit coupling, which lowers free atoms of Tl, Pb, Bi and Po, the cohesive energy is too high.", "A label such as Tl1 counts that element's sites, in the structure's order.", "The formation energy is relative to hcp Tl, solid Hg and Cl₂ molecules.", "Our list of phases has no other structure of this formula, so none was compared.", "Without spin–orbit coupling, the gap in r²SCAN+rVV10 of a halide of Tl or Pb is typically about 10% too narrow."], "values": {"formation_energy_eV_per_atom": -0.996, "energy_above_hull_meV_per_atom": 59, "cohesive_energy_eV_per_atom": 2.47, "band_gap_eV": 0.97, "gap_is_direct": false, "least_direct_gap_eV": 1.84, "density_g_per_cm3": 5.98, "volume_Å3_per_atom": 29.23, "magnetic_order": "none", "formation_energy_with_spin_orbit_eV_per_atom": -0.943, "band_gap_with_spin_orbit_eV": 0.92, "least_direct_gap_with_spin_orbit_eV": 1.83, "dimensions_of_bonding": 3, "is_polar": false, "nearest_neighbours_Å": {"Hg–Cl": 2.54, "Tl–Cl": 3.05}, "neighbours": {"Tl1": "12 Cl (8 at 3.57 and 4 at 3.72 Å) [TlCl₁₂ cuboctahedron]", "Tl2": "5 Cl (1 at 3.05 and 4 at 3.34 Å) [4 more Cl at 3.78 Å]", "Hg": "6 Cl (1 at 2.54 and 5 at 2.64 Å) [HgCl₆ octahedron, angles 85 to 95°]", "Cl1": "2 Hg at 2.64 Å (180° apart) and 4 Tl at 3.72 Å", "Cl2": "1 Hg at 2.54 Å and 1 Tl at 3.05 Å (Hg–Cl–Tl 180°)", "Cl3": "2 Hg at 2.64 Å (170° apart) and 4 Tl (2 at 3.34 and 2 at 3.57 Å)"}, "lowest_mixture_of_other_formulas": [{"formula": "TlHgCl3", "space_group": "Pnma", "share_of_atoms": 0.694, "formation_energy_eV_per_atom": -1.022, "structure_is_from": "the Materials Project"}, {"formula": "Tl4HgCl6", "space_group": "P4/mnc", "share_of_atoms": 0.306, "formation_energy_eV_per_atom": -1.131, "structure_is_by_analogy": true}], "energy_above_that_mixture_meV_per_atom": 59}, "structure": {"cell": {"a": 5.254, "c": 25.407}, "sites": [["Tl", "2a", 0, 0, 0], ["Tl", "4e", 0, 0, 0.1761], ["Hg", "4e", 0, 0, 0.3959], ["Cl", "2b", 0, 0, 0.5], ["Cl", "4e", 0, 0, 0.296], ["Cl", "8g", 0, 0.5, 0.095]], "relaxed_in": "r²SCAN+rVV10", "before_relaxation": {"source": "a calculated one from the Alexandria database", "space_group": "I4/mmm", "cell": {"a": 5.409, "c": 25.748}, "sites": [["Tl", "2a", 0, 0, 0], ["Tl", "4e", 0, 0, 0.1766], ["Hg", "4e", 0, 0, 0.3964], ["Cl", "2b", 0, 0, 0.5], ["Cl", "4e", 0, 0, 0.297], ["Cl", "8g", 0, 0.5, 0.0967]]}}, "notes_on_the_results": {"notes": ["Through its 12 Cl, Tl1 shares faces with 6 Tl and 8 Hg, and corners with 12 Tl. Through its 5 Cl, Tl2 shares a face with 1 Tl, edges with 4 Hg, and corners with 8 Tl (Tl–Cl–Tl 104 to 176°) and 1 Hg. Through its 6 Cl, Hg shares faces with 4 Tl, edges with 4 Tl, and corners with 1 Tl and 5 Hg (Hg–Cl–Hg 170 to 180°).", "No moments survive from a start with parallel spins.", "The band gap is indirect, from the zone-boundary point k = (0.5, 0.5, 0.5) to a point near k = (0, 0, 0.33). The least direct gap lies at Γ. Here k is in the reciprocal axes of the conventional cell."], "on_the_method": {"known_error": "On compounds with a large volume per atom in our tests, it missed measured formation enthalpies by 0.06 eV per atom and volumes by 1.7% on average. Its competing phases and elements may have used any of our builds. Put on one zero, their energies agreed within 0.13 meV per atom in nine of ten, but about one magnetic run in fifty ended in another state."}}, "run_times": {"relaxation_and_ground_state": ["The learned potential PET-MAD, first guess at the structure, which DFT may not use (12 atoms): 8 s on 4 vCPUs (Intel Xeon).", "Our DFT code, r²SCAN+rVV10 single point, 2 runs (12 atoms): 15 s (49 k-points) and 26 s (25 k-points, spin-polarised) on 4 vCPUs (Intel Xeon).", "Our DFT code, r²SCAN+rVV10 relaxation (12 atoms, 25 k-points, 8 steps): 31 s on 4 vCPUs (Intel Xeon).", "Our DFT code, r²SCAN+rVV10 relaxation (12 atoms, 100 k-points, 2 steps): 3 s on 16 vCPUs (AMD EPYC).", "Our DFT code, r²SCAN+rVV10 single point with band energies (12 atoms, 72 k-points, bands at 58 k-points): 16 s on 16 vCPUs (Intel Xeon).", "Our DFT code, r²SCAN+rVV10 single point with band energies (12 atoms, 72 k-points, bands at 21 k-points): 26 s on 4 vCPUs (Intel Xeon).", "Our DFT code, r²SCAN+rVV10+SOC single point with band energies (12 atoms, 49 k-points, bands at 10 k-points): 11 s on 16 vCPUs (Intel Xeon).", "Together these used 15 vCPU-minutes."]}}